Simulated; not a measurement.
{"formula": "Zr3InN", "space_group": "C2/m", "property": "electric field gradients and quadrupole couplings", "method": {"name": "r²SCAN", "program": "dft", "known_error": "In our tests on 74 crystals, 83 quadrupole couplings of various elements lay typically 10% from the measured ones, and within 25% four times in five, though small ones can be far off."}, "notes": ["The gradients are for atoms at rest. Vzz is the tensor's principal value of largest size. A coupling is the size of eQVzz/h, for the isotope's tabulated quadrupole moment Q (Stone, IAEA, INDC(NDS)-0833, 2021). A site's number counts its element's sites in the structure's order.", "Spin–orbit coupling is left out, which can move the gradients at and beside In. In our tests it moved some heavy elements' by next to nothing, and Bi's in Bi₂Se₃ by over half."], "caution": "Some of these results are doubtful; see the notes after them.", "structure": {"cell": {"a": 11.893, "b": 3.262, "c": 11.062, "beta": 118.16}, "sites": [["Zr", "4i", 0.1204, 0, 0.2291], ["Zr", "4i", 0.131, 0, 0.7308], ["Zr", "4i", 0.3703, 0, 0.0154], ["In", "4i", 0.3771, 0, 0.5197], ["N", "4i", 0.2522, 0, 0.1301]], "relaxed_in": "r²SCAN", "starting_structure": "a calculated one from the Alexandria database"}, "values": {"sites": {"Zr1": {"Vzz_1e21_V_per_m2": -5.49, "asymmetry": 0.8, "isotope": "91Zr", "quadrupole_coupling_size_MHz": 23.4, "highest_NQR_line_MHz": 6.39}, "Zr2": {"Vzz_1e21_V_per_m2": 4.68, "asymmetry": 0.74, "isotope": "91Zr", "quadrupole_coupling_size_MHz": 19.9, "highest_NQR_line_MHz": 5.5}, "Zr3": {"Vzz_1e21_V_per_m2": 1.39, "asymmetry": 0.66, "isotope": "91Zr", "quadrupole_coupling_size_MHz": 5.92, "highest_NQR_line_MHz": 1.66}, "In": {"Vzz_1e21_V_per_m2": -21.3, "asymmetry": 0.29, "Vzz_axis": "at 78° to its shortest bond (to In)", "isotope": "115In", "quadrupole_coupling_size_MHz": 398, "highest_NQR_line_MHz": 65.9}, "N": {"Vzz_1e21_V_per_m2": 0.39, "asymmetry": 0.08, "isotope": "14N", "quadrupole_coupling_size_MHz": 0.194, "highest_NQR_line_MHz": 0.149}}}, "ground_state": {"method": "r²SCAN", "program": "dft", "energy_above_hull_meV_per_atom": 75, "magnetic_order": "none"}, "notes_on_the_results": {"notes": ["By Löwdin's projections, In's p orbital along the axis of Vzz holds 1.02 electrons, and the two across it 0.68 each on average. These counts move charge from anions to cations, so they compare only between sites with like neighbours, and to about 0.03 electron. In our tests such counts followed large changes of a gradient, but not always those of about 10%.", "At Zr1, Zr2, Zr3 and N, a coarser mesh of k-points may change the gradient by up to a quarter, or by 0.04 × 10²¹ V/m² where it is small.", "The remaining notes are on the crystal's structure and ground state.", "The crystal lies 75 meV per atom above another structure of this formula, one built by analogy with a form of Zr₃AlN, in space group Cmcm."]}, "run_times": {"this_property": ["r²SCAN single point with electric field gradients, 2 runs (10 atoms): 19 s (1,152 k-points) and 31 s (2,240 k-points) on 16 vCPUs (AMD EPYC).", "r²SCAN single point (10 atoms, 525 k-points): 17 s on 16 vCPUs (AMD EPYC).", "Together these used 18 vCPU-minutes."]}}